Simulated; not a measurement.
{"formula": "Cr2FePd8", "space_group": "C2/m", "property": "altermagnetism and spin splitting", "method": {"name": "r²SCAN", "program": "dft", "known_error": "Its classing of a given order agreed with a second analysis for all 137 antiferromagnets in our tests, so it is as sure as the calculated order and structure."}, "notes": ["In the calculated order, spins are opposed in all of the Cr–Cr pairs at 2.83 Å and in none of the Cr–Fe pairs at 3.84 Å. The real crystal's pattern can be another.", "The remaining notes are on the crystal's structure and ground state.", "r²SCAN puts the magnetic metals Cr, Fe and Co too low in energy beside many of their compounds, so one that has been made can seem unstable, most of all where that element is among its competing phases.", "r²SCAN can give a metal moments that are too large, or that the real one lacks, and can choose the wrong order."], "structure": {"cell": {"a": 13.858, "b": 3.94, "c": 6.122, "beta": 106.06}, "sites": [["Cr", "4i", 0.2752, 0, 0.3598], ["Fe", "2a", 0, 0, 0], ["Pd", "4i", 0.0949, 0, 0.4513], ["Pd", "4i", 0.1793, 0, 0.9145], ["Pd", "4i", 0.3605, 0, 0.813], ["Pd", "4i", 0.4565, 0, 0.2683]], "relaxed_in": "r²SCAN", "starting_structure": "a calculated one from the Alexandria database"}, "values": {"is_altermagnet": false, "largest_spin_moment_within_a_sphere_μB": 3.56}, "ground_state": {"method": "r²SCAN", "program": "dft", "energy_above_hull_meV_per_atom": 19, "magnetic_order": "antiferromagnetic"}, "notes_on_the_results": {"notes": ["It isn't an altermagnet, since a translation takes one spin's atoms to the other's, which makes the two spins' bands the same at every k-point. None of the orders that were searched is one."]}}